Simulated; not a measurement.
{"what": "The passage of one Fe atom through monolayer 1T-TiS₂ with no defect.", "series": ["Metals through monolayer 1T-TiS₂ with no defect (the metal changes)", "Fe through openings in monolayer 1T-TiS₂ (the opening changes)", "Fe through sheets with no defect (the sheet changes)"], "method": "Plane-wave PAW DFT in our DFT code, with a smooth cutoff about 510 eV, Gaussian smearing of 0.05 eV, a dipole correction and a search for lower electronic states at each minimum and top. Structures, and every value that names no other method, are from r²SCAN+rVV10 on a shifted 2×2 k-mesh, at its own lattice constant. The values of HSE06+rVV10, rev-vdW-DF2, RPBE are single points at those structures, and not their own minima or saddles. HSE06's rVV10 has our DFT code's own fitted damping. RPBE has no dispersion. Each value under energies includes the change that r²SCAN+rVV10 gave on a shifted 4×4 k-mesh. The periodic cell is neutral, with one guest, and the sheet free-standing, with no substrate, metal film or field. Energies are static, with no zero-point or thermal terms, and with collinear spin and no spin–orbit coupling.", "search": "The learned potential PET-MAD-S 1.6 proposed the structures: it dropped the atom on up to ten spots of each face (or of one, where they're alike) and put it at 16 random places in the sheet, all within 2.3 Å of the cell's middle, and relaxed 8 ways through, of which 3 had their minima relaxed in DFT. The minima and tops given here were then relaxed in r²SCAN+rVV10, with every atom free and the cell fixed, the tops by a climbing elastic band. The atom was also dropped on any of the usual sites that those lacked in r²SCAN+rVV10 itself. The path is the lowest over all those hops, which may be joined through copies by symmetry. Hops that looked far lower than the highest weren't climbed. No path was tried on which the atom stays behind in place of one of the sheet's, so a lower route may exist. The landings and the path were chosen on the coarser k-mesh. In choosing the deepest minimum, one more within 0.15 eV of the lowest was also compared on the finer one.", "lab_check": "The barriers are unchecked, as we found no measured one for a metal's passage through a known opening. Against related measurements, mostly on supported sheets or bulk crystals, r²SCAN+rVV10 missed two of our marks. Taking a top under the free atom's energy plus 0.3 eV as passable, it gave 4 of 5 reported outcomes (3 of them inferred with DFT's help), but not the only one that was blocked, Au at bilayer silica. For K on graphene it gave a binding 46% (0.46 eV) stronger, and a height just over 7% lower, than those on graphite, against marks of 25% and 7%. It met our marks on 6 bond lengths in graphene's holes (1.2% off on average; 4 are EXAFS fits of N-doped carbon powders) and on adatoms' sites and magnetism (5 of 6 right, but not Co's site).", "known_errors": "The search can miss a lower path or minimum. A second one, with other random starts and twice the effort, moved 5 of 58 random cases' barriers by over 0.1 eV: one down by 0.4 eV (53%), and four up by 8 to 14%. Another learned potential led DFT to a barrier over 0.1 eV lower in 2 of 27 (by 4 to 5%), and to such a deeper minimum in 1 of 28 (by 7% of its binding). Cells about twice as large moved 10 barriers by 0.05 eV on average (1.5% of their mean, but 45% of the smallest), and their binding energies by up to 7%, though the cases that depend most on the k-mesh weren't among them. In 4 cases VASP, on the same structures, differed by up to 0.02 eV in the barrier (at most 8%) and up to 0.13 eV in the binding energy (29% of that one).", "definitions": "A minimum counts if the guest has pulled none of the sheet's atoms from its place, or else only where no other was found. A landing is the lowest such one that an atom dropped from that side relaxed into, which can lie within the sheet, or at which the proposed paths stopped at over 1.9 Å from the middle on that side, if the way from there has the same top. A barrier is the path's top over that landing, so it leaves out the energy to get away again afterwards. The binding energy is the free atom's and the empty sheet's, less that of the deepest minimum that counts, which needn't lie on the path. A height is over the sheet's middle plane, as that lies about the atom. The solid metal is bcc Fe.", "empty_sheet": {"cell": "Ti16S32", "unstrained_lattice_constant_A": 3.411, "faces_are_alike": true, "widest_straight_channel_radius_to_the_nuclei_A": 1.14, "cell_moment_muB": {"r²SCAN+rVV10": 0.0, "HSE06+rVV10": 0.0, "rev-vdW-DF2": 0.0, "RPBE": 0.0}, "work_function_of_the_upper_face_eV": 5.98}, "free_atom_moment_muB": {"r²SCAN+rVV10": 4.0, "HSE06+rVV10": 4.0, "rev-vdW-DF2": 4.0, "RPBE": 4.0}, "energies": {"barrier_from_above_eV": {"r²SCAN+rVV10": 1.94, "HSE06+rVV10": 1.77, "rev-vdW-DF2": 1.91, "RPBE": 1.84}, "binding_energy_eV": {"r²SCAN+rVV10": 4.26, "HSE06+rVV10": 3.35, "rev-vdW-DF2": 4.45, "RPBE": 3.76}, "top_over_the_free_atom_eV": {"r²SCAN+rVV10": -2.33, "HSE06+rVV10": -1.58, "rev-vdW-DF2": -2.53, "RPBE": -1.92}, "deepest_minimum_over_the_solid_metal_eV": {"r²SCAN+rVV10": 0.62}, "top_over_the_solid_metal_eV": {"r²SCAN+rVV10": 2.56}}, "agreement": {"barrier_from_above": "The 4 functionals span 0.17 eV (9% of r²SCAN+rVV10's value), and agree on the sign.", "binding_energy": "The 4 functionals span 1.10 eV (26% of r²SCAN+rVV10's value), and agree on the sign.", "top_over_the_free_atom": "The 4 functionals span 0.95 eV (41% of r²SCAN+rVV10's value), and agree on the sign."}, "rates": {"about": "log₁₀ of the passages a second of an atom at the upper landing, by Arrhenius's law with an assumed, and not calculated, attempt frequency of 10¹³ per second. It leaves out getting away on the far side, and the atom's leaving by easier ways.", "at_100_C": {"r²SCAN+rVV10": -13.2, "HSE06+rVV10": -10.9, "rev-vdW-DF2": -12.8, "RPBE": -11.9, "spread_in_decades": 2.3}, "at_400_C": {"r²SCAN+rVV10": -1.5, "HSE06+rVV10": -0.3, "rev-vdW-DF2": -1.3, "RPBE": -0.8, "spread_in_decades": 1.3}}, "landing_from_above": {"height_A": 1.97, "nearest_neighbours_A": {"S": [2.17, 2.17, 2.17], "Ti": [2.77, 2.78, 2.78]}, "guest_hirshfeld_moment_muB": 2.8, "guest_bader_charge_e": 0.77, "largest_move_of_a_sheet_atom_A": 0.17, "cell_moment_muB": {"r²SCAN+rVV10": 2.0, "HSE06+rVV10": 2.0, "rev-vdW-DF2": 2.0, "RPBE": 2.0}, "work_function_of_the_upper_face_eV": 5.57}, "top_of_the_path": {"height_A": 0.0, "nearest_neighbours_A": {"S": [2.24, 2.24], "Ti": [2.44, 2.44, 2.85, 2.85]}, "guest_hirshfeld_moment_muB": 2.79, "guest_bader_charge_e": 0.68, "sheet_bonds_opened": ["S–Ti from 2.45 to 3.92 Å", "S–Ti from 2.45 to 3.92 Å"], "largest_move_of_a_sheet_atom_A": 0.92, "cell_moment_muB": {"r²SCAN+rVV10": 2.0, "HSE06+rVV10": 2.0, "rev-vdW-DF2": 2.0, "RPBE": 2.0}, "work_function_of_the_upper_face_eV": 5.8, "energy_of_bending_the_sheet_alone_eV": 2.84}, "path": {"about": "From above to below, in r²SCAN+rVV10, without the finer mesh. Energies count from the landing from above, and the images' include the smearing's entropy.", "steps": [{"minimum_eV": 0.0, "height_A": 1.97, "nearest_neighbours_A": {"S": [2.17, 2.17, 2.17], "Ti": [2.77, 2.78, 2.78]}}, {"hop": "not climbed, as it looked far lower than the highest"}, {"minimum_eV": 0.11, "height_A": 1.21, "nearest_neighbours_A": {"S": [2.17, 2.17, 2.17, 2.48], "Ti": [2.57, 2.58, 2.58]}}, {"hop": "climbed", "top_eV": 1.94, "images_height_A": [1.21, 1.16, 0.99, 0.67, 0.0, -0.65, -0.98, -1.16, -1.21], "images_eV": [0.1, 0.22, 0.79, 1.47, 1.94, 1.52, 0.81, 0.23, 0.1], "images_cell_moment_muB": [2.8, 2.8, 2.0, 2.0, 2.0, 2.0, 2.0, 2.8, 2.8]}, {"minimum_eV": 0.11, "height_A": -1.21, "nearest_neighbours_A": {"S": [2.17, 2.17, 2.17, 2.48], "Ti": [2.57, 2.58, 2.58]}}, {"hop": "not climbed, as it looked far lower than the highest"}, {"minimum_eV": 0.0, "height_A": -1.97, "nearest_neighbours_A": {"S": [2.17, 2.17, 2.17], "Ti": [2.77, 2.78, 2.78]}}], "higher_paths_tops_eV": [2.18, 2.4]}, "structures": {"about": "Cartesian positions in Å, from r²SCAN+rVV10, of the guest and of 24 of the sheet's atoms about its way.", "cell": [[13.645, 0.0, 0.0], [-6.822, 11.817, 0.0], [0.0, 0.0, 17.0]], "empty": ["Ti -0.84 1.50 0.00", "S 0.86 0.50 1.41", "S -0.86 -0.50 -1.41", "S -0.86 3.44 1.41", "S -2.55 2.47 -1.41", "Ti 0.84 -1.50 0.00", "S 2.55 -2.47 1.41", "S 0.86 -3.44 -1.41", "Ti 2.54 1.45 0.00", "S 4.26 0.49 1.41", "S 2.56 -0.49 -1.41", "Ti 0.87 4.46 0.00", "S 2.56 3.45 1.41", "S 0.85 2.45 -1.41", "Ti 4.28 -1.45 0.00", "S 4.27 2.47 -1.41", "S -4.27 -2.47 1.41", "Ti -4.28 1.45 0.00", "S -2.56 0.49 1.41", "S -4.26 -0.49 -1.41", "Ti -0.87 -4.46 0.00", "Ti -2.54 -1.45 0.00", "S -0.85 -2.45 1.41", "S -2.56 -3.45 -1.41"], "landing_from_above": ["Fe -0.85 -0.49 2.04", "Ti -0.85 1.47 0.07", "S 0.97 0.56 1.51", "S -0.85 -0.49 -1.35", "S -0.85 3.46 1.43", "S -2.54 2.45 -1.39", "Ti 0.84 -1.47 0.08", "S 2.57 -2.47 1.43", "S 0.86 -3.42 -1.39", "Ti 2.58 1.49 -0.08", "S 4.28 0.50 1.38", "S 2.54 -0.51 -1.40", "Ti 0.85 4.44 -0.01", "S 2.58 3.46 1.38", "S 0.83 2.45 -1.40", "Ti 4.26 -1.47 -0.01", "S 4.26 2.46 -1.44", "S -4.28 -2.47 1.43", "Ti -4.30 1.49 -0.08", "S -2.68 0.56 1.51", "S -4.24 -0.50 -1.40", "Ti -0.85 -4.47 -0.08", "Ti -2.55 -1.47 0.08", "S -0.85 -2.59 1.51", "S -2.56 -3.42 -1.40"], "top_of_the_path": ["Fe 0.00 0.00 0.00", "Ti -1.06 2.09 0.67", "S 0.78 0.83 1.93", "S -0.78 -0.83 -1.93", "S -0.91 3.94 1.86", "S -2.46 2.54 -1.16", "Ti 1.05 -2.09 -0.67", "S 2.46 -2.54 1.16", "S 0.91 -3.94 -1.86", "Ti 2.38 1.50 0.41", "S 4.27 0.40 1.50", "S 2.48 -0.34 -1.33", "Ti 0.90 4.63 0.17", "S 2.58 3.60 1.61", "S 0.65 2.40 -0.99", "Ti 4.26 -1.45 -0.02", "S 4.16 2.42 -1.25", "S -4.16 -2.42 1.25", "Ti -4.26 1.45 0.02", "S -2.48 0.34 1.33", "S -4.27 -0.40 -1.50", "Ti -0.90 -4.63 -0.17", "Ti -2.38 -1.50 -0.41", "S -0.65 -2.40 0.99", "S -2.58 -3.60 -1.61"]}, "run_times": ["relaxation with r²SCAN+rVV10 in our DFT code (3 atoms): 6 s on 8 vCPUs (AMD EPYC).", "starting structures, relaxed by the learned potential PET-MAD-S 1.6 (48 atoms): 31 s on 4 vCPUs (AMD EPYC).", "r²SCAN+rVV10 relaxations in our DFT code, with searches for lower electronic states, 12 runs (48 to 49 atoms): 81 to 1,358 s each on 16 vCPUs (AMD EPYC, Intel Xeon).", "a search for resting places and paths, by the learned potential PET-MAD-S 1.6 (49 atoms): 507 s on 8 vCPUs (AMD EPYC).", "r²SCAN+rVV10 climbing elastic band in our DFT code, with a search for lower electronic states at its top, 3 runs (49 atoms): 1,808 to 3,544 s each on 16 vCPUs (AMD EPYC, Intel Xeon).", "single points in our DFT code, with searches for lower electronic states, by r²SCAN+rVV10, rev-vdW-DF2, RPBE, 5 runs (1 to 49 atoms): 343 to 1,047 s each on 16 vCPUs (AMD EPYC, Intel Xeon, Intel Xeon 6975P-C).", "HSE06+rVV10 single point in our DFT code, started from r²SCAN+rVV10's, with searches for lower electronic states, 2 runs (49 atoms): 808 to 3,144 s each on 16 vCPUs (AMD EPYC, Intel Xeon).", "single points in our DFT code, with searches for lower electronic states, by r²SCAN+rVV10 (48 atoms): 169 s on 16 vCPUs (Intel Xeon).", "HSE06+rVV10 single point in our DFT code, started from r²SCAN+rVV10's, with searches for lower electronic states, 2 runs (1 to 48 atoms): 28 to 44 s each on one H200.", "r²SCAN+rVV10 relaxation of the solid metal in our DFT code (1 atoms): 9 s on 8 vCPUs (AMD EPYC)."]}